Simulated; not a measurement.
{"material": "amorphous Sn₅₁Ga₂₇Si₁₂Zn₁₀ oxide", "nominal_atomic_percent": {"Ga": 9.76, "O": 63.83, "Si": 4.34, "Sn": 18.44, "Zn": 3.62}, "how_its_cells_were_made": "The learned potential PET-MAD-S 1.6 cooled 6 melts of about 101 atoms (starting temperature 3300 to 3700 K) at 72 to 81 K/ps, with its pressure corrected to DFT's, to 45% of their starting temperature, and then to 300 K in a few ps. VASP, in r²SCAN+rVV10 without spin, then relaxed each glass's atoms and volume at 0 K. Springs kept the hot anions from pairing. So fast a quench leaves more disorder than a real glass has, and the composition may really crystallise or unmix.", "cell": "Number 2 of 6. One cell's values scatter about the glass's.", "atoms_in_the_cell": {"Ga": 10, "O": 64, "Si": 5, "Sn": 18, "Zn": 3}, "structure": {"method": "A learned potential's quench, last relaxed in r²SCAN+rVV10 by our DFT code.", "cubic_cell_side_angstrom": 10.685, "positions_angstrom": {"Ga": [[0.04, 1.38, 9.55], [2.93, 2.28, 0.31], [5.79, 3.68, 10.01], [4.19, 0.74, 2.26], [6.43, 0.24, 5.01], [8.43, 1.72, 1.34], [10.0, 7.61, 2.34], [4.84, 6.54, 2.13], [8.78, 2.29, 4.48], [7.48, 6.83, 3.81]], "O": [[5.58, 5.06, 0.62], [3.27, 3.17, 7.08], [8.16, 8.0, 2.56], [2.87, 0.39, 0.87], [8.7, 3.58, 1.85], [3.08, 9.4, 4.75], [3.43, 5.39, 2.61], [0.66, 4.87, 2.83], [8.87, 1.53, 8.57], [0.02, 6.69, 0.87], [0.6, 0.89, 7.8], [4.68, 3.89, 4.58], [7.95, 5.78, 10.55], [2.91, 1.41, 3.77], [7.04, 4.29, 5.87], [2.96, 6.74, 5.1], [1.63, 2.47, 9.66], [5.2, 6.18, 6.14], [4.04, 0.05, 8.56], [10.41, 1.46, 5.43], [10.08, 1.91, 0.48], [10.2, 9.39, 1.74], [6.11, 7.52, 1.15], [10.44, 10.31, 9.92], [7.91, 1.08, 5.8], [2.44, 0.7, 6.16], [9.7, 3.88, 4.74], [6.96, 2.62, 3.88], [0.55, 3.81, 7.39], [3.83, 8.4, 7.2], [0.18, 6.28, 5.28], [4.33, 2.53, 1.78], [5.19, 10.19, 1.2], [5.98, 9.33, 6.05], [7.13, 2.24, 10.53], [1.17, 7.57, 2.92], [2.91, 5.6, 7.84], [6.78, 10.63, 8.87], [2.43, 5.11, 10.66], [4.82, 8.26, 9.68], [4.27, 2.69, 9.72], [9.28, 1.34, 2.98], [6.56, 5.24, 3.33], [1.78, 2.94, 1.69], [7.84, 7.08, 5.58], [8.86, 8.26, 10.33], [2.07, 3.87, 4.91], [8.97, 6.26, 7.79], [1.04, 8.34, 6.79], [7.41, 10.21, 3.61], [8.09, 10.5, 0.79], [6.71, 7.58, 8.23], [4.86, 1.04, 5.95], [2.15, 8.99, 9.43], [5.56, 7.65, 3.58], [9.01, 9.28, 7.29], [0.72, 6.49, 8.82], [4.88, 0.03, 3.84], [10.37, 4.47, 10.13], [9.22, 6.08, 3.31], [3.38, 7.67, 1.3], [6.03, 5.07, 8.72], [10.23, 8.85, 4.68], [6.37, 2.44, 8.16]], "Si": [[7.31, 1.45, 9.06], [9.47, 9.62, 0.28], [3.58, 0.41, 4.94], [10.32, 5.2, 4.14], [6.34, 3.99, 4.44]], "Sn": [[9.46, 0.43, 6.92], [4.5, 1.84, 7.82], [3.1, 3.42, 3.18], [2.3, 7.47, 8.14], [10.61, 3.66, 1.27], [6.23, 6.69, 10.01], [5.55, 9.27, 8.06], [9.65, 6.46, 9.8], [1.31, 2.41, 6.26], [9.64, 7.66, 6.39], [3.58, 9.34, 0.14], [1.91, 6.26, 1.52], [3.53, 4.95, 6.01], [7.02, 5.87, 7.07], [1.45, 8.08, 4.79], [1.44, 4.48, 9.01], [4.6, 7.99, 5.32], [6.78, 9.3, 1.97]], "Zn": [[2.12, 10.35, 7.89], [7.42, 4.89, 1.51], [9.46, 10.2, 3.47]]}}, "density": {"method": "The volume that VASP's r²SCAN+rVV10 gave after the learned potential's quench.", "known_error": "It was 4% from the measured density (root mean square) in 45 oxide glasses and dense films.", "g_per_cm3": 5.71}, "thermal_conductivity": {"method": "Calculated by the harmonic theory of Allen and Feldman, in r²SCAN+rVV10 without spin, by our plane-wave PAW DFT code. That relaxed the cell's atoms again at its volume, to 0.003 eV/Å, and found its force constants by perturbation theory, at 500 eV and Γ. They were interpolated to 4×4×4 wavevectors, with the long-ranged forces of the Born charges. A mode's diffusivity sums its couplings to the others by the heat flux, and we gave that sum's delta function a Gaussian's standard deviation of 1.2 meV, which is four spacings of the lower half of the modes. The modes have Bose–Einstein statistics, and the structure is frozen at every temperature. Anharmonicity, the long free paths of sound waves, any electrons' heat and a film's interfaces are left out.", "known_error": "It usually reads low, and it failed its check on films. For about 55 bulk oxide glasses at room temperature, it gave a median 0.8 of the measured value, and 0.65 to 1.1 for eight in ten. About a quarter of those were measured as diffusivities, which we multiplied by our own heat capacities. For 19 oxide and nitride films the median was 0.8 too, but that range was 0.5 to 1.6, and it predicted the changes between one laboratory's films no better than assuming none. In–Zn and In–Ga–Zn oxides read 0.45 to 0.75, and no oxide of Hf or Zr could be checked. Other temperatures are nearly unchecked, and the cold values can be much lower still, as Si₃N₄'s was at 100 K.", "at_300_k_w_per_m_k": 0.784, "along_x_y_and_z_at_300_k_w_per_m_k": [0.743, 0.786, 0.823], "by_temperature_w_per_m_k": {"100 K": 0.418, "150 K": 0.562, "200 K": 0.663, "250 K": 0.733, "300 K": 0.784, "400 K": 0.847, "500 K": 0.882, "600 K": 0.904}}, "dielectric_response": {"method": "Perturbation theory in r²SCAN+rVV10 by our DFT code, on a shifted 2×2×2 mesh, with the ions' part from the harmonic modes at Γ. One soft mode can dominate that part in a cell.", "known_error": "These weren't themselves checked against measurements. In 356 oxide cells both constants were a median 2% above those of a method in VASP, whose static constant erred by about 25% against measured oxides. That one was 1.6 to 1.8 times too high for five of nine films with much La or Zr, and only 0.4 to 0.6 of the four highest measured constants, those of Nb₂O₅, SrTa₂O₆, LaLuO₃ and a bismuth borate.", "electronic_dielectric_constant": 3.8, "static_dielectric_constant": 12.2, "mean_born_charges_e": {"Ga": 3.13, "O": -1.99, "Si": 3.41, "Sn": 4.01, "Zn": 2.19}}, "run_times": ["r²SCAN+rVV10 relaxation, perturbation theory with a field and Allen–Feldman sums in our DFT code (100 atoms): 561 s on 16 vCPUs (AMD EPYC)."]}